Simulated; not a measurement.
{"material": "amorphous SiO₂/largely crystalline HfO₂ with an oxide layer of Sm, at 3.6×10¹⁴ cations/cm²", "family": "thinner and thicker dipole layers between amorphous silica and largely crystalline hafnia", "design": {"dopant": "Sm", "codopant": null, "share": 50, "cations": 4}, "added_cations_1e14_per_cm2": {"Sm": 3.63}, "method": "Learned potentials made this structure. NEP89 quenched the two films, and PET-MAD relaxed them, and then, with every mass set to 25 u, melted the middle of the stack at 5000 K, held it at 3200 K for 4.5 ps, cooled it to 1400 K in 9 ps and then to 100 K, and relaxed it. r²SCAN in our DFT code at 500 eV (PAW, Γ point, dipole correction) then relaxed it for up to 12 steps, towards 0.12 eV/Å. Atoms tagged 0 stayed where the potentials put them, and those tagged 2 moved as one body. The undoped stacks' and crystalline oxides' values were calculated beforehand in our DFT code, with the same PAW files. A threshold shift is the vacuum step of a blank, which is the same stack with a layer of HfO₂, less this stack's. The learned potential is poor for open 4f shells, so it melted Y in place of Sm, and only the DFT relaxation tells the two apart. There Sm is trivalent, with its 4f electrons held in the core, so their levels are left out of the gap. The blank's layer has as many cations as this one. What HSE06 adds to the blank is taken from a blank with eight. No cell was tested for whether bonds still join the silica to the hafnia.", "check_against_measurements": "At this dose the method failed its check. With La, Al and Y, mean shifts from the blank were 0.165 V off, where predicting no shift gives 0.166, though the three came out in the measured order. From the stack with no layer, which wasn't the check's zero, they were 0.05 V off. The measured values were interpolated or scaled from other doses, and the other elements and quantities are unchecked at this one. No measured shift was compared for Sm.", "limits": "There is no silicon channel, gate metal or fixed charge, and the layer was put at the interface by hand. The potentials have no explicit long-range electrostatics. PET-MAD's energies favour large dipoles more than r²SCAN's do, so it probably exaggerates differences between layers. The slab's free faces can set its gap. The melt's height is fixed by an assumed volume for each oxide, which the added thickness mostly repeats.", "note": "This is one small glass. Its step scatters from glass to glass by 0.6 to 1.2 V, depending on the layer, so only the mean of many is a prediction. A state's shares are as our DFT code divides it among the atoms, and another division would give other shares.", "caution": "Some of these results are doubtful; see the notes after them.", "zero_of_the_shifts": "The blank only adds HfO₂ to HfO₂, which should shift nothing, yet its vacuum step lies 0.21 ± 0.05 V from that of the stack with no layer, for an unknown cause. So the zero of these shifts is unsure by about that much, and those from the blank were mostly more negative than the measured ones.", "threshold_shift_of_all_cells_V": {"mean": -0.344, "standard_error": 0.074, "cells": 128, "mean_from_the_stack_with_no_layer": -0.13}, "r2SCAN": {"vacuum_step_hafnia_less_silica_eV": -2.461, "slab_gap_eV": 3.971, "highest_filled_state_shares": {"Si": 0.03, "O": 0.96, "Hf": 0.0, "Sm": 0.01}, "lowest_empty_state_shares": {"Si": 0.01, "O": 0.42, "Hf": 0.53, "Sm": 0.04}, "threshold_shift_V": 0.054, "largest_force_left_eV_per_angstrom": 0.113, "dopants": {"Sm": {"effective_coordination_number": 4.85, "oxygen_bond_angstrom": 2.289, "share_of_its_oxygens_on_Si": 0.64, "share_of_its_oxygens_on_Hf": 0.64}}, "Si_O_Si_bridges": 39, "oxygens_on_one_Si": 18, "O_O_bonds": 0}, "structure_from_the_learned_potentials": {"cell_angstrom": [10.5, 10.5, 28.0], "elements": "Si O O O O O Si O O O O O Si Si O Si O O O Si O O O Si O Si Si Si O O Si Si O Si Si Si O O O Si Si O Si O O Si O O O O O Si O Si O O O O Si O Si O Si O O O O O O O O O O O O O O O Hf Hf O O O O O Hf Hf Hf Hf O O O O O O O Hf O Hf Hf O Hf O Hf Hf O O O O O Hf O O O O O O Hf O O O Hf O O Hf Hf O Hf O O Hf O Hf Hf O Hf O O O O O O Hf Hf Sm O O O Sm Sm O O O Sm", "tags": "1101111100111111100001001000011101100010000010000010101010100010111001111112221212212121112122112122222122211121121221121211111222122122111222111111111111", "positions_angstrom": [[10.409, 2.875, 11.351], [9.951, 0.134, 14.061], [5.498, 1.942, 7.804], [6.341, 8.379, 12.146], [4.814, 10.083, 11.099], [3.28, 7.493, 10.486], [2.401, 6.608, 9.488], [8.77, 10.347, 16.796], [8.62, 5.064, 6.705], [3.021, 6.167, 8.011], [2.672, 0.21, 12.098], [7.438, 8.935, 14.679], [6.317, 9.459, 10.867], [6.452, 8.059, 13.721], [8.214, 3.475, 16.806], [4.5, 7.043, 15.483], [7.855, 5.569, 11.902], [2.45, 4.68, 5.802], [6.457, 4.384, 8.033], [3.416, 8.642, 6.266], [3.221, 0.674, 7.444], [8.198, 5.72, 9.298], [1.993, 8.897, 7.062], [6.089, 3.212, 6.982], [1.072, 5.552, 15.247], [8.752, 9.887, 7.327], [2.376, 6.126, 6.496], [6.188, 8.374, 7.816], [5.011, 3.895, 5.979], [3.766, 1.639, 9.928], [2.012, 4.688, 11.77], [3.905, 0.965, 11.425], [9.232, 0.253, 6.027], [8.254, 4.71, 10.569], [1.037, 6.57, 13.887], [0.744, 7.982, 7.588], [3.233, 3.182, 7.797], [9.786, 8.64, 7.499], [1.051, 7.486, 9.107], [7.53, 5.58, 7.82], [8.826, 3.444, 6.606], [0.48, 1.343, 7.645], [0.002, 1.269, 6.085], [3.533, 9.895, 5.235], [2.06, 5.206, 10.246], [3.462, 3.5, 6.198], [7.404, 2.807, 6.134], [4.726, 8.61, 7.199], [8.807, 0.345, 8.646], [3.287, 2.171, 5.291], [8.708, 4.862, 14.343], [3.953, 1.818, 8.346], [1.426, 3.157, 11.784], [2.821, 0.724, 5.838], [3.438, 4.671, 12.511], [9.991, 2.781, 5.678], [4.782, 1.979, 12.381], [9.069, 2.975, 8.148], [7.422, 5.185, 13.396], [6.768, 6.92, 7.398], [9.789, 1.638, 8.705], [0.836, 6.633, 6.658], [9.47, 1.638, 14.129], [7.237, 9.408, 7.153], [3.298, 7.378, 16.616], [10.326, 1.753, 10.208], [7.374, 3.373, 10.586], [3.229, 7.18, 5.584], [1.272, 0.677, 5.324], [0.942, 5.573, 12.624], [6.751, 6.51, 14.001], [6.288, 8.656, 9.445], [6.381, 3.933, 13.49], [8.557, 5.476, 19.14], [8.753, 1.944, 19.111], [10.039, 5.386, 22.716], [1.982, 5.391, 22.755], [7.55, 3.643, 20.947], [2.149, 9.12, 17.484], [0.834, 0.136, 22.336], [10.172, 7.44, 14.031], [10.076, 3.635, 20.758], [1.983, 8.885, 22.755], [4.208, 5.493, 15.175], [4.784, 5.397, 22.697], [9.642, 0.216, 18.606], [3.414, 8.89, 21.22], [9.841, 4.354, 15.786], [9.756, 6.99, 18.503], [3.606, 8.973, 19.032], [4.785, 1.897, 22.698], [1.204, 7.36, 18.163], [10.076, 7.137, 20.759], [4.825, 7.142, 20.738], [0.998, 0.246, 18.065], [5.131, 3.036, 16.093], [8.667, 5.393, 21.243], [6.195, 2.222, 18.297], [8.667, 1.893, 21.242], [0.834, 7.138, 22.337], [7.552, 7.145, 20.947], [6.075, 0.145, 22.33], [4.784, 8.895, 22.694], [9.752, 8.983, 15.143], [0.836, 3.637, 22.337], [2.296, 0.137, 20.937], [4.824, 3.64, 20.742], [6.069, 0.178, 16.663], [5.811, 7.372, 16.461], [0.064, 5.181, 17.518], [6.077, 3.644, 22.33], [3.467, 0.072, 16.962], [3.424, 5.41, 18.792], [7.224, 5.395, 22.76], [10.412, 2.488, 15.231], [2.299, 3.64, 20.94], [10.039, 8.894, 22.714], [7.187, 8.948, 16.84], [2.952, 2.477, 14.518], [1.986, 1.887, 22.755], [9.026, 8.853, 19.114], [6.077, 7.145, 22.327], [5.981, 4.873, 18.408], [2.308, 7.51, 13.782], [7.621, 3.723, 18.715], [4.314, 3.722, 13.984], [1.035, 9.248, 15.869], [3.416, 1.89, 21.223], [7.227, 1.896, 22.765], [7.548, 0.147, 20.948], [4.412, 3.539, 18.17], [7.224, 8.896, 22.761], [3.415, 5.392, 21.222], [4.849, 0.136, 18.49], [2.296, 7.14, 20.935], [8.666, 8.896, 21.241], [6.208, 8.992, 18.58], [3.728, 1.843, 19.039], [7.872, 1.746, 14.499], [4.823, 0.143, 20.741], [10.044, 1.887, 22.711], [10.075, 0.134, 20.756], [2.043, 5.639, 17.17], [6.762, 1.995, 16.232], [2.09, 1.692, 16.171], [9.802, 4.253, 10.796], [9.493, 2.35, 12.64], [8.908, 7.672, 16.77], [7.004, 2.031, 12.122], [5.05, 7.017, 18.566], [4.84, 8.117, 14.234], [7.336, 0.127, 11.177], [2.566, 3.658, 17.126], [3.34, 8.629, 12.256]]}, "structure_after_r2SCAN": {"cell_angstrom": [10.5, 10.5, 28.0], "elements": "Si O O O O O Si O O O O O Si Si O Si O O O Si O O O Si O Si Si Si O O Si Si O Si Si Si O O O Si Si O Si O O Si O O O O O Si O Si O O O O Si O Si O Si O O O O O O O O O O O O O O O Hf Hf O O O O O Hf Hf Hf Hf O O O O O O O Hf O Hf Hf O Hf O Hf Hf O O O O O Hf O O O O O O Hf O O O Hf O O Hf Hf O Hf O O Hf O Hf Hf O Hf O O O O O O Hf Hf Sm O O O Sm Sm O O O Sm", "tags": "1101111100111111100001001000011101100010000010000010101010100010111001111112221212212121112122112122222122211121121221121211111222122122111222111111111111", "positions_angstrom": [[10.45, 2.9, 11.307], [9.949, 0.118, 13.885], [5.498, 1.942, 7.804], [6.305, 8.305, 12.058], [4.947, 10.206, 11.146], [3.325, 7.464, 10.414], [2.39, 6.606, 9.45], [8.768, 10.322, 16.635], [8.62, 5.064, 6.705], [3.021, 6.167, 8.011], [2.697, 0.224, 12.075], [7.455, 8.935, 14.539], [6.377, 9.43, 10.836], [6.462, 8.023, 13.632], [8.134, 3.453, 16.661], [4.42, 7.041, 15.33], [7.879, 5.556, 11.847], [2.45, 4.68, 5.802], [6.457, 4.384, 8.033], [3.416, 8.642, 6.266], [3.221, 0.674, 7.444], [8.228, 5.75, 9.274], [1.993, 8.897, 7.062], [6.089, 3.212, 6.982], [1.026, 5.503, 15.184], [8.752, 9.887, 7.327], [2.376, 6.126, 6.496], [6.188, 8.374, 7.816], [5.011, 3.895, 5.979], [3.773, 1.655, 9.929], [2.049, 4.708, 11.692], [3.914, 1.005, 11.42], [9.232, 0.253, 6.027], [8.303, 4.719, 10.514], [1.095, 6.542, 13.862], [0.744, 7.982, 7.588], [3.233, 3.182, 7.797], [9.786, 8.64, 7.499], [1.049, 7.5, 9.111], [7.53, 5.58, 7.82], [8.826, 3.444, 6.606], [0.48, 1.343, 7.645], [0.002, 1.269, 6.085], [3.533, 9.895, 5.235], [2.028, 5.198, 10.169], [3.462, 3.5, 6.198], [7.404, 2.807, 6.134], [4.726, 8.61, 7.199], [8.807, 0.345, 8.646], [3.287, 2.171, 5.291], [8.753, 4.864, 14.256], [3.953, 1.818, 8.346], [1.465, 3.179, 11.747], [2.821, 0.724, 5.838], [3.504, 4.753, 12.373], [9.991, 2.781, 5.678], [4.748, 2.049, 12.378], [9.069, 2.975, 8.148], [7.447, 5.168, 13.334], [6.768, 6.92, 7.398], [9.789, 1.638, 8.705], [0.836, 6.633, 6.658], [9.449, 1.612, 14.025], [7.237, 9.408, 7.153], [3.269, 7.315, 16.539], [10.348, 1.749, 10.2], [7.435, 3.376, 10.487], [3.229, 7.18, 5.584], [1.272, 0.677, 5.324], [1.013, 5.622, 12.551], [6.766, 6.488, 13.936], [6.241, 8.644, 9.431], [6.422, 3.915, 13.457], [8.432, 5.466, 18.972], [8.661, 1.91, 18.952], [9.928, 5.364, 22.555], [1.871, 5.37, 22.594], [7.439, 3.622, 20.786], [2.097, 9.09, 17.358], [0.723, 0.114, 22.175], [10.267, 7.468, 13.926], [9.965, 3.613, 20.598], [1.872, 8.863, 22.594], [4.235, 5.473, 15.057], [4.672, 5.376, 22.536], [9.582, 0.188, 18.462], [3.303, 8.868, 21.06], [9.808, 4.299, 15.717], [9.677, 6.967, 18.357], [3.528, 8.973, 18.901], [4.674, 1.875, 22.538], [1.115, 7.359, 18.015], [9.965, 7.116, 20.598], [4.714, 7.12, 20.578], [0.948, 0.155, 18.002], [4.997, 2.932, 15.942], [8.556, 5.371, 21.082], [6.106, 2.17, 18.144], [8.555, 1.871, 21.082], [0.723, 7.116, 22.177], [7.441, 7.123, 20.787], [5.964, 0.124, 22.17], [4.672, 8.873, 22.534], [9.746, 8.994, 15.006], [0.724, 3.615, 22.177], [2.185, 0.116, 20.776], [4.713, 3.619, 20.582], [6.054, 0.156, 16.487], [5.775, 7.414, 16.275], [0.002, 5.13, 17.458], [5.965, 3.622, 22.169], [3.472, -0.028, 16.786], [3.311, 5.341, 18.715], [7.112, 5.373, 22.599], [10.355, 2.435, 15.158], [2.187, 3.619, 20.78], [9.928, 8.872, 22.554], [7.159, 8.94, 16.699], [2.838, 2.606, 14.282], [1.874, 1.865, 22.594], [8.923, 8.834, 18.949], [5.965, 7.123, 22.167], [5.884, 4.794, 18.216], [2.434, 7.406, 13.903], [7.536, 3.683, 18.56], [4.316, 3.736, 13.831], [1.03, 9.337, 15.713], [3.304, 1.868, 21.062], [7.115, 1.875, 22.604], [7.437, 0.125, 20.788], [4.303, 3.486, 18.028], [7.112, 8.874, 22.6], [3.303, 5.37, 21.062], [4.807, 0.116, 18.324], [2.184, 7.118, 20.775], [8.555, 8.874, 21.081], [6.169, 9.012, 18.436], [3.622, 1.793, 18.872], [7.853, 1.687, 14.387], [4.712, 0.121, 20.581], [9.932, 1.865, 22.551], [9.963, 0.112, 20.595], [1.964, 5.597, 17.098], [6.683, 1.984, 16.067], [2.067, 1.611, 15.927], [9.852, 4.274, 10.746], [9.512, 2.39, 12.584], [8.887, 7.646, 16.615], [7.02, 1.95, 11.996], [4.999, 6.97, 18.384], [4.854, 8.132, 14.127], [7.513, -0.024, 11.134], [2.494, 3.638, 16.979], [3.368, 8.6, 12.219]]}, "notes_on_the_results": {"known_limit": "Where our DFT code holds a lanthanide's 4f shell in the core, it uses pslibrary's PAW files with an added f projector. That projector was set by agreement with VASP, so a repeat in VASP isn't wholly independent. "}, "run_times": ["melt and quench of 2 cells with the learned potential PET-MAD, 64 runs (154 atoms): 2,962 to 6,970 s each on 4 vCPUs (AMD EPYC).", "r²SCAN relaxation in our DFT code, 128 runs (154 atoms): 125 to 928 s each on 16 vCPUs (AMD EPYC, Intel Xeon).", "HSE06 single point in our DFT code, 4 runs (154 atoms): 391 to 704 s each on 16 vCPUs (AMD EPYC, Intel Xeon)."]}